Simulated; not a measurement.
{"formula": "Cd2SnO4", "space_group": "Pbam", "property": "elastic stiffness", "method": {"name": "r²SCAN, from the stresses under strains of about 1% with the atoms relaxed, at 0 K", "program": "dft", "known_error": "In our tests of r²SCAN on semiconductors and insulators without moments, the bulk modulus was typically 6% from the measured one (167 crystals), and the shear modulus 4%, mostly too high (57)."}, "notes": ["The constants are the independent ones, in Voigt's notation, with x along a and y in the plane of a and b.", "The first three moduli are a polycrystal's, as Hill's means of Reuss's and Voigt's bounds, and they give the sound speeds and the Debye temperature. The hydrostatic bulk modulus is a single crystal's, in the limit of zero pressure. The minimum conductivity is Cahill's estimate of what vibrations alone would carry in the same solid fully disordered, at high temperature, and isn't the crystal's.", "An elastically stable crystal can still have unstable vibrations.", "The values leave out spin–orbit coupling.", "The remaining notes are on the crystal's structure and ground state.", "The gap of an oxide of Zn, Cd, In or tetravalent Sn in r²SCAN is often half the real one."], "structure": {"cell": {"a": 5.586, "b": 9.935, "c": 3.2}, "sites": [["Cd", "4g", 0.06, 0.3233, 0], ["Sn", "2b", 0, 0, 0.5], ["O", "4g", 0.2343, 0.0408, 0], ["O", "4h", 0.1361, 0.8082, 0.5]], "relaxed_in": "r²SCAN", "starting_structure": "a measured one from the Crystallography Open Database"}, "values": {"bulk_modulus_GPa": 156, "shear_modulus_GPa": 52.7, "young_modulus_GPa": 142, "poisson_ratio": 0.35, "elastically_stable": true, "elastic_constants_GPa": {"C11": 276, "C12": 132, "C13": 98.8, "C22": 188, "C23": 108, "C33": 281, "C44": 59.3, "C55": 26.5, "C66": 65.2}, "density_g_per_cm3": 7.62, "hydrostatic_bulk_modulus_GPa": 154, "bulk_modulus_bounds_GPa": [154, 158], "shear_modulus_bounds_GPa": [48.1, 57.3], "universal_anisotropy_index": 0.98, "bulk_over_shear_modulus": 2.96, "young_moduli_along_x_y_z_GPa": [181, 110, 216], "linear_compressibilities_along_x_y_z_per_TPa": [1.41, 3.29, 1.8], "longitudinal_sound_speed_km_per_s": 5.45, "transverse_sound_speed_km_per_s": 2.63, "mean_sound_speed_km_per_s": 2.96, "debye_temperature_K": 377, "minimum_lattice_thermal_conductivity_W_per_m_K": 1.1}, "ground_state": {"method": "r²SCAN", "program": "dft", "energy_above_hull_meV_per_atom": 0, "magnetic_order": "none"}, "run_times": {"this_property": ["r²SCAN relaxation in a fixed cell for the elastic constants, 7 runs (14 atoms, 112 k-points): from 15 s (1 step) to 41 s (4 steps) on 4 vCPUs, summing to 3.2 min."]}}